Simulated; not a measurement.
{"formula": "CaLaGaO4", "space_group": "Pnma", "property": "thermal expansion", "method": {"name": "the quasi-harmonic approximation to first order (Grüneisen's relation), by finite displacements in r²SCAN", "program": "The DFT code for the forces and stresses, with our own scripts for the phonons and their sums", "known_error": "In our test of r²SCAN on 31 insulators without moments, mostly simple and all bonded in three dimensions, the mean coefficient near 300 K was typically 9% from the measured one, and nine in ten were within 20%, while the seven whose axes were compared, all uniaxial, were typically 1 × 10⁻⁶/K off along an axis and 4 at worst, which a crystal that expands more may exceed."}, "notes": ["The phonons are frozen waves at 2 special wavevectors, in supercells of up to 56 atoms, with the crystal pulled and pushed by up to 0.8%.", "The modes and the stiffness are kept as at 0 K, so above 300 K a real crystal's coefficient usually rises further than these do.", "The full quasi-harmonic approximation, which lets the crystal soften as it swells and here, as a simplification, takes each frequency as a straight line in the strain, tends to overshoot in insulators.", "The listed modes are at the volume of 0 K, and their Grüneisen parameters are for pressure from all sides. A single mode's is less sure than a group's, above all at a low frequency.", "Left out are defects, melting and other changes of phase, and any anharmonicity beyond the modes' shift with strain.", "A mean coefficient is over the directions, and at one temperature unless a range is named. The bulk moduli are Reuss's bound. Those at 0 and 300 K are the static lattice's at those temperatures' volumes, so they have only the softening that comes from swelling. The modes are grouped by frequency, and their Grüneisen parameters are weighted by heat capacity. Those, the thermal pressures and any compliances are at the volume of 0 K with zero-point motion, and the mean coefficient is the thermal pressure over three times the modulus there.", "Wavevectors q are in the reciprocal axes of the conventional cell.", "The remaining notes are on the crystal's structure and ground state.", "A measured crystal that otherwise matches it is reported with a distortion to a lower symmetry, which the calculated one lacks.", "The gap in r²SCAN is typically 20 to 30% too narrow, by our tests."], "caution": "Some of these results are doubtful; see the notes after them.", "values": {"mean_linear_expansion_at_300_K_1e-6_per_K": 6.5, "expansion_by_axis_at_300_K_1e-6_per_K": {"a": 6.9, "b": 5.7, "c": 7.0}, "thermal_pressure_by_axis_at_300_K_MPa_per_K": {"a": 2.1, "b": 2.2, "c": 2.3}, "compliances_at_0_K_per_TPa": {"S11": 10.3, "S22": 9.27, "S33": 7.87, "S12": -4.05, "S13": -2.48, "S23": -2.73}, "mean_linear_expansion_by_temperature_1e-6_per_K": {"100 K": null, "200 K": 5.1, "300 K": 6.5, "400 K": 7.2, "500 K": 7.6, "700 K": 7.9, "1000 K": 8.1, "1300 K": 8.2}, "mean_linear_expansion_from_300_to_1000_K_1e-6_per_K": 7.7, "fully_quasi_harmonic_expansion_at_300_K_1e-6_per_K": 6.7, "mean_gruneisen_parameter_at_300_K": 1.01, "mean_frequency_by_third_of_the_modes_cm-1": {"lowest": 131, "middle": 287, "highest": 517}, "gruneisen_parameter_by_third_of_the_modes": {"lowest": 0.4, "middle": 1.7, "highest": 1.1}, "part_of_mean_expansion_by_third_of_the_modes_1e-6_per_K": {"lowest": 0.9, "middle": 3.8, "highest": 1.7}, "thermal_pressure_at_300_K_MPa_per_K": 2.2, "zero_point_swelling_percent_of_volume": 0.62, "volume_at_300_K_Å3_per_atom": 15.61, "density_at_300_K_g_per_cm3": 4.75, "static_bulk_modulus_GPa": 114, "bulk_modulus_at_0_K_GPa": 112, "bulk_modulus_at_300_K_GPa": 111, "heat_capacity_at_constant_pressure_at_300_K_J_per_K_mol_atoms": 20.4, "specific_heat_at_300_K_J_per_g_K": 0.456, "calculated_wavevectors": [{"at": "q = (1/2, 0, 0)", "percent_of_zone": 50.0, "modes_as_cm-1_and_gruneisen_parameter": [[41, -0.2], [41, -0.2], [45, 0.1], [45, 0.1], [80, 0.8], [80, 0.8], [95, -0.1], [95, -0.1], [104, -0.2], [104, -0.2], [123, 0.9], [123, 0.9], [126, 0.9], [126, 0.9], [134, 1.0], [134, 1.0], [143, -0.5], [143, -0.5], [171, 0.92], [171, 0.92], [173, 1.22], [173, 1.22], [189, 0.77], [189, 0.77], [198, 1.32], [198, 1.32], [201, 0.67], [201, 0.67], [220, 1.28], [220, 1.28], [232, 2.25], [232, 2.25], [253, 2.49], [253, 2.49], [267, 1.71], [267, 1.71], [267, 1.07], [267, 1.07], [275, 1.63], [275, 1.63], [286, 1.53], [286, 1.53], [298, 1.15], [298, 1.15], [306, 1.83], [306, 1.83], [314, 1.61], [314, 1.61], [323, 1.63], [323, 1.63], [326, 1.8], [326, 1.8], [337, 1.62], [337, 1.62], [345, 1.5], [345, 1.5], [361, 1.18], [361, 1.18], [378, 1.18], [378, 1.18], [400, 1.38], [400, 1.38], [428, 0.78], [428, 0.78], [443, 1.16], [443, 1.16], [473, 0.99], [473, 0.99], [511, 1.07], [511, 1.07], [512, 1.08], [512, 1.08], [516, 1.01], [516, 1.01], [612, 1.01], [612, 1.01], [639, 0.86], [639, 0.86], [648, 1.08], [648, 1.08], [655, 0.95], [655, 0.95], [659, 1.07], [659, 1.07]]}, {"at": "q = (1/2, 0, 1/2)", "percent_of_zone": 50.0, "modes_as_cm-1_and_gruneisen_parameter": [[74, -2.1], [74, -2.1], [78, -1.5], [78, -1.5], [93, 0.2], [93, 0.2], [94, 0.7], [94, 0.7], [104, 0.5], [104, 0.5], [104, -1.7], [104, -1.7], [130, 0.4], [130, 0.4], [130, 0.9], [130, 0.9], [148, 0.4], [148, 0.4], [161, 0.6], [161, 0.6], [168, 1.4], [168, 1.4], [173, 1.02], [173, 1.02], [188, 1.21], [188, 1.21], [204, 1.01], [204, 1.01], [219, 1.14], [219, 1.14], [240, 2.93], [240, 2.93], [245, 1.89], [245, 1.89], [260, 1.96], [260, 1.96], [260, 1.59], [260, 1.59], [270, 2.08], [270, 2.08], [283, 2.04], [283, 2.04], [288, 1.61], [288, 1.61], [290, 2.22], [290, 2.22], [314, 1.76], [314, 1.76], [317, 1.16], [317, 1.16], [320, 1.1], [320, 1.1], [330, 1.84], [330, 1.84], [351, 0.86], [351, 0.86], [369, 1.72], [369, 1.72], [378, 0.71], [378, 0.71], [406, 1.05], [406, 1.05], [414, 1.1], [414, 1.1], [456, 1.26], [456, 1.26], [479, 1.13], [479, 1.13], [512, 1.07], [512, 1.07], [513, 1.07], [513, 1.07], [535, 0.89], [535, 0.89], [567, 1.08], [567, 1.08], [616, 0.87], [616, 0.87], [621, 1.01], [621, 1.01], [678, 0.98], [678, 0.98], [694, 1.05], [694, 1.05]]}]}, "measured": ["Measured on CaLaGaO4 (Pna21): volume 15.49 Å³/atom (diffraction)."], "structure": {"cell": {"a": 11.805, "b": 6.864, "c": 5.343}, "sites": [["Ca", "4a", 0, 0, 0], ["La", "4c", 0.2201, 0.25, 0.4874], ["Ga", "4c", 0.4107, 0.25, 0.9315], ["O", "4c", 0.0521, 0.25, 0.7263], ["O", "4c", 0.4098, 0.25, 0.271], ["O", "8d", 0.1611, 0.54, 0.2704]], "relaxed_in": "r²SCAN", "starting_structure": "a measured one from the Crystallography Open Database"}, "ground_state": {"method": "r²SCAN", "program": "dft", "energy_above_hull_meV_per_atom": 0, "magnetic_order": "none"}, "notes_on_the_results": {"notes": ["As a check, a set that samples the zone more coarsely (one special wavevector, in a supercell of 56 atoms) gives a mean coefficient of 7.0 × 10⁻⁶/K and a mean Grüneisen parameter of 1.08, both at 300 K. Along an axis the two sets' coefficients differ by up to 0.9 × 10⁻⁶/K. Both sets were chosen by the learned potentials PET-MAD and PET-OMat, which give 6.5 and 8.8 × 10⁻⁶/K for the mean coefficient at 300 K, on structures that the potentials relaxed and DFT didn't.", "At 100 K these wavevectors give a mean coefficient of 2.0 × 10⁻⁶/K, which may be far off and isn't counted as a result, since they stand poorly for the lowest modes.", "In the coarser set of wavevectors, the Grüneisen parameters of the groups of modes differ by up to 0.28, and their mean frequencies by up to 3%.", "Modes with a negative Grüneisen parameter cancel 8% of what the rest adds to the mean coefficient. In the coarser set that share is 1%.", "In DFT the crystal has no imaginary mode at the wavevectors that were calculated for these numbers, near the volume that zero-point motion gives it. It is stable throughout the zone in the learned potentials PET-MAD and PET-OMat, on structures that the potentials relaxed and DFT didn't.", "A separate calculation of its harmonic spectrum, by frozen waves, found no imaginary mode at its own wavevectors.", "The remaining notes are on the crystal's structure and ground state.", "The crystal's relaxation began in space group Pna2_1 with 28 atoms in the primitive cell, and ended within 0.03 Å of the higher symmetry of space group Pnma.", "Learned potentials relaxed some other structures of this formula and put them higher, and DFT didn't calculate them, so one may still be lower."]}, "run_times": {"this_property": ["The learned potential PET-MAD, relaxation, and quasi-harmonic phonons in supercells (28-atom unit cell): 15 min on 4 vCPUs (AMD EPYC).", "The learned potential PET-OMat, relaxation, and quasi-harmonic phonons in supercells (28-atom unit cell): 11 min on 4 vCPUs (AMD EPYC).", "r²SCAN single point, 38 runs (28 atoms, 60 k-points): 30 to 52 s each on 4 vCPUs (Intel Xeon), summing to 25 min.", "r²SCAN single point, 228 runs (56 atoms): from 10 s (12 k-points) to 68 s (18 k-points) on 16 vCPUs, summing to 2.0 h.", "Together these used 36 vCPU-hours."]}}